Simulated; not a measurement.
{"what": "the Ti 2p and O 1s XPS lines at a defect", "defect": "Ti in place of Hf", "place": "3.2 Å from the electrode's outer plane at interface 1, in the monoclinic HfO₂", "stack": "monoclinic HfO₂(010) between Mo(110) electrodes with 5.6 more O per nm²", "series": ["XPS lines: Impurities in place of the oxide's cation at interface 1, in a stack of monoclinic HfO₂(010) between Mo(110) electrodes with 5.6 more O per nm², by the element", "XPS lines: Ti in place of the oxide's cation at the interface, for monoclinic HfO₂ between electrodes, by the electrode"], "model": "The clean cell has 255 atoms and an area of 107 Å², with sides of 10.6 and 10.2 Å. It repeats the electrode and the oxide with no vacuum, so it's a shorted capacitor with two interfaces, whose outer planes of metal are 21.5 Å apart. The electrode is 5 atomic planes of bcc Mo(110). It's strained by +2.5% and −1.0% in the plane, to fit the oxide, which has r²SCAN's lattice. The oxide has 6 O atoms beyond its formula for each interface. From interface 1 to 2, its planes of 8 cations have 14, 16, 16, 16, 16, 16, 16 and 14 O atoms before, between and after them. The learned potential PET-MAD annealed its faces from 2200 K, with springs that kept the electrode whole and the layers from mixing. r²SCAN took the lowest of 3 such stacks, tried 14 local disturbances on it (none of the last round lowered it by over 0.06 eV), and relaxed its atoms and period. It is one model, and a real interface has many structures.", "method": "XPS binding energies by ΔSCF in VASP 6.6.1, with plane waves to 420 eV and PAW potentials, in the meta-GGA r²SCAN, the meta-GGA LAK and the GGA PBEsol, each self-consistent. A binding energy is the total energy with one core electron taken from one atom, less the ground state's, with the atoms held. The valence electrons relax about the hole. The hole is spherical and has no spin, and the other core electrons are frozen, so there are no multiplets, spin–orbit splittings, satellites or widths. The structures were relaxed beforehand in our DFT code's r²SCAN. The runs have the one k-point (¼, ¼, 0), 0.2 eV of Gaussian smearing and no spin. The electron goes to the Fermi level, so the cell stays neutral. The hole's periodic images are removed by this study's own model of a Gaussian charge between grounded plates, with the oxide's calculated optical permittivity. The metal's electrons screen the hole, partly on its own atom, whose gain is counted in the bands within about 1 eV of the Fermi level. Holes are made only in the metal and within about 5.5 Å of it, since in so small a cell a further one and its images can pull the oxide's conduction band down to the Fermi level. The defect has the lowest form that a search found near its site, from starts that were built by rule or proposed by learned potentials. It's named as it was built, and its bonds show what it became. Only a few of the added and near atoms have a hole. Most near ones were picked for a bond to an added atom or for the largest change of their potential in our DFT code, so they aren't typical. The Fermi level sets its charge. Its own images are removed by that model too, with the static permittivity and a charge that is fitted to the far atoms' levels. The PAW files are Hf_sv_GW, Mo_sv, O and Ti_sv. Where mixing didn't settle, a run went on by direct minimisation, and any error from FEXCP is that first try's.", "known_errors": "Against measurements, this study's HSE06 values (r²SCAN's at metals) were off on average by 0.32 eV (28.4%) in 55 shifts of atoms at interfaces or defects (with the right sign in 50 of the 51 of 0.3 eV or more), 0.33 eV (12.1%) in 16 shifts between layers (with the right sign in 16 of the 16 of 0.3 eV or more) and 0.42 eV (42% of a typical shift of 1 eV) in 38 lines counted from another element's or from a metal's Fermi level. Our marks are 25% with nine right signs in ten for each of the first two groups, and 0.5 eV for the third. By those, the first misses. Without GeO₂'s values, whose miss led us to change Ge's PAW file, the first group was 0.29 eV (26.6%) off, and the first misses. 49 more measured values have no calculated one. A measured peak's assignment to a bonding is itself often inferred, and some were measured on another shell, as Ga's and Ge's 3d. Of the shifts in the first two groups, O's 12 were 0.50 eV (32.1%) off. As a test of the frozen core, HSE06's shifts between gas molecules were set against all-electron ΔSCF in PySCF: Ti 2p was, in one shift, 0.29 eV (7%) too large; O 1s was, on average over 15 shifts, 0.02 eV (1%) off. The oxide's binding energies include this model's interface dipole, and are probably too high: against 18 measurements, such stacks' barriers for electrons in our DFT code's HSE06 were 0.8 eV off on average (25%) with oxidised interfaces and 1.3 eV (42%) with stoichiometric ones, mostly too low. In r²SCAN, in two stacks on Ru, a 4 × 4 mesh of k-points lowered the metal's line by 0.12 to 0.13 eV, which can be most of a metal atom's shift, and six of the oxide's by up to 0.06 eV (6% of a shift of 1 eV). In four stacks, twice the area moved eight of the oxide's lines by −0.07 to +0.12 eV. It raised most those whose hole draws part of an electron into the oxide, as happens where the barrier is low. ", "notes": ["A hole within 3.5 Å of the metal can take much of an electron from it. Its value is then that of this well-screened state, which lies up to about 1 eV under the poorly screened one, may hold only part of the line's intensity, and doesn't count in a mean line. That is so in r²SCAN, LAK and PBEsol for Ti256 with the defect."], "conventions": "A shift is positive where the binding energy is higher, and counts from a layer's mean line in the clean stack: O 1s from that of the monoclinic HfO₂(010). A mean line is that of the layer's regular inner atoms, with their mean initial state and the mean screening of up to three of them. In the oxide they are those 3 to 5.5 Å from the metal, which screens them more than it would a thick film, and so unevenly that this zero is uncertain by a few tenths of an eV. A shift's initial-state part is that of the core's Kohn–Sham level in the ground state, and its final-state part is the rest, which comes from how the hole is screened. Each binding energy is calculated as a difference from the same line in a gas, and put on an absolute scale by the measured Ti 2p₃/₂ at 465.4 eV in TiCl₄ (as given in Kahk, Faraday Discuss., 236, 364, 2022) and O 1s at 539.9 eV in H₂O (as given in Huang, J. Chem. Theory Comput., 20, 7990, 2024). A shift uses no measured value. Bader charges are our DFT code's, in r²SCAN, without the hole. Atoms keep their numbers in the clean stack. A depth counts from the plane that divides two layers, which an interface's own atoms can lie on either side of. Added atoms follow the last. A change is an atom's binding energy with the defect, less its own in the clean stack. Places in Å count from the defect's centre, with z across the layers.", "mean_lines_of_the_clean_stack": [{"line": "O 1s", "layer": "monoclinic HfO₂(010)", "inner_atoms": 32, "of_which_a_hole_counts_in_the_mean": 3, "shift_eV": "the zero", "O 1s binding energy from the Fermi level, eV": {"r²SCAN": 531.07, "LAK": 531.02, "PBEsol": 531.17}, "standard_deviation_of_their_initial_state_shifts_in_PBEsol_eV": 0.3, "part of the line that is screening by the other layers, in the continuum model, eV": -0.29}], "the_same_atoms_in_the_clean_stack": [{"atom": "O97", "place": "4.3 Å into the monoclinic HfO₂(010) from the electrode's outer plane at interface 1", "bonds_angstrom": {"Hf110": 2.11, "Hf84": 2.191, "Hf113": 2.195, "Hf91": 2.271}, "bader_charge": -1.38, "O 1s shift, eV": {"r²SCAN": 0.1, "LAK": 0.09, "PBEsol": 0.11}, "parts_of_PBEsol's_shift_eV": {"initial_state": 0.05, "final_state": 0.06}, "O 1s binding energy from the Fermi level, eV": {"r²SCAN": 531.18, "LAK": 531.11, "PBEsol": 531.28}, "its_gain_of_electrons_with_the_hole_in_r²SCAN": 0.0}, {"atom": "O247", "place": "1.9 Å into the monoclinic HfO₂(010) from the electrode's outer plane at interface 1", "bonds_angstrom": {"Mo61": 2.004, "Hf85": 2.036, "Hf91": 2.048}, "bond_angles_degrees": [110, 118, 125], "bader_charge": -1.27, "O 1s shift, eV": {"r²SCAN": -1.0, "LAK": -1.07, "PBEsol": -0.88}, "parts_of_PBEsol's_shift_eV": {"initial_state": -0.48, "final_state": -0.4}, "O 1s binding energy from the Fermi level, eV": {"r²SCAN": 530.08, "LAK": 529.95, "PBEsol": 530.29}, "its_gain_of_electrons_with_the_hole_in_r²SCAN": -0.02}], "with_the_defect": [{"place": "3.2 Å into the monoclinic HfO₂(010) from the electrode's outer plane at interface 1", "new_bonds_angstrom": {"O79–Ti256": 1.93, "O83–Ti256": 2.06, "O95–Ti256": 2.09, "O97–Ti256": 2.32, "O101–Ti256": 2.12, "O107–Ti256": 2.02, "O247–Ti256": 1.92}, "atoms_with_a_hole": [{"atom": "Ti256", "which": "added", "place": "3.2 Å into the monoclinic HfO₂(010) from the electrode's outer plane at interface 1", "bonds_angstrom": {"O247": 1.923, "O79": 1.928, "O107": 2.024, "O83": 2.064, "O95": 2.087, "O101": 2.117, "O97": 2.322}, "bader_charge": 2.31, "Ti 2p₃/₂ binding energy from the Fermi level, eV": {"r²SCAN": 456.7, "LAK": 456.66, "PBEsol": 456.93}, "its_gain_of_electrons_with_the_hole_in_r²SCAN": 1.29}, {"atom": "O97", "which": "bonded to the added Ti", "place": "4.3 Å into the monoclinic HfO₂(010) from the electrode's outer plane at interface 1", "bonds_angstrom": {"Hf110": 2.092, "Hf84": 2.143, "Hf113": 2.164, "Ti256": 2.322}, "bader_charge": -1.35, "O 1s shift, eV": {"r²SCAN": -0.21, "LAK": -0.21, "PBEsol": -0.19}, "parts_of_PBEsol's_shift_eV": {"initial_state": -0.08, "final_state": -0.11}, "O 1s binding energy from the Fermi level, eV": {"r²SCAN": 530.87, "LAK": 530.81, "PBEsol": 530.98}, "its_gain_of_electrons_with_the_hole_in_r²SCAN": 0.0, "change_eV": {"r²SCAN": -0.31, "LAK": -0.3, "PBEsol": -0.3}, "parts_of_PBEsol's_change_eV": {"initial_state": -0.14, "final_state": -0.16}}, {"atom": "O247", "which": "bonded to the added Ti", "place": "1.9 Å into the monoclinic HfO₂(010) from the electrode's outer plane at interface 1", "bonds_angstrom": {"Ti256": 1.923, "Mo61": 2.011, "Hf85": 2.05}, "bond_angles_degrees": [111, 114, 128], "bader_charge": -1.21, "O 1s shift, eV": {"r²SCAN": -1.02, "LAK": -1.08, "PBEsol": -0.91}, "parts_of_PBEsol's_shift_eV": {"initial_state": -0.31, "final_state": -0.6}, "O 1s binding energy from the Fermi level, eV": {"r²SCAN": 530.06, "LAK": 529.94, "PBEsol": 530.26}, "its_gain_of_electrons_with_the_hole_in_r²SCAN": -0.02, "change_eV": {"r²SCAN": -0.02, "LAK": -0.01, "PBEsol": -0.03}, "parts_of_PBEsol's_change_eV": {"initial_state": 0.17, "final_state": -0.2}}], "near_atoms_angstrom": {"Ti256": [0.0, 0.0, 0.0], "O247": [1.33, -0.65, -1.23], "O79": [-1.27, -0.78, -1.22], "O107": [-1.01, 1.12, 1.35], "O83": [0.15, 1.59, -1.31], "O95": [1.57, 1.13, 0.78], "O101": [1.17, -1.33, 1.17], "O97": [-1.46, -1.38, 1.16], "Hf87": [1.67, 2.74, -0.4], "Hf85": [2.4, -2.2, -0.42], "Hf111": [2.6, 0.04, 2.14], "Hf110": [-2.65, 0.03, 2.13], "Hf113": [-0.08, -2.2, 2.61], "Hf84": [-2.65, -2.14, -0.45], "O248": [0.65, -3.28, -1.03], "Mo61": [1.23, -0.69, -3.24], "Mo65": [-1.06, 1.45, -3.09]}, "PBEsol's initial-state changes of the near atoms' lines, with no hole, eV": {"O247 1s": 0.17, "O79 1s": 0.12, "O107 1s": -0.03, "O83 1s": 0.03, "O95 1s": -0.01, "O101 1s": -0.09, "O97 1s": -0.14, "Hf87 4f": -0.09, "Hf85 4f": 0.0, "Hf111 4f": -0.06, "Hf110 4f": -0.08, "Hf113 4f": -0.07, "Hf84 4f": 0.0, "O248 1s": 0.02, "Mo61 3d": 0.0, "Mo65 3d": 0.03}}], "agreement_of_the_functionals_on_the_changes": {"margin": 0.1, "all methods": {"on_each_atom's_sign": {"agree": 1, "disagree": 0, "too_close_to_tell": 1}, "on_each_pair's_order": {"agree": 1, "disagree": 0}}, "LAK against r²SCAN": {"on_each_atom's_sign": {"agree": 1, "disagree": 0, "too_close_to_tell": 1}, "on_each_pair's_order": {"agree": 1, "disagree": 0}, "mean_difference": 0.01, "mean_absolute_difference_as_percent_of_the_mean_size": 6.1, "mean_absolute_difference_in_changes_between_atoms_as_percent_of_their_mean_size": 0.0}, "PBEsol against r²SCAN": {"on_each_atom's_sign": {"agree": 1, "disagree": 0, "too_close_to_tell": 1}, "on_each_pair's_order": {"agree": 1, "disagree": 0}, "mean_difference": 0.0, "mean_absolute_difference_as_percent_of_the_mean_size": 6.1, "mean_absolute_difference_in_changes_between_atoms_as_percent_of_their_mean_size": 6.9}}, "median minutes for one hole on 32 CPUs, with each functional starting from the last one's orbitals": {"PBEsol": 12.3, "r²SCAN": 7.6, "LAK": 12.1}, "run_times": ["single points of the ground state in VASP, in PBEsol, then r²SCAN, then LAK, 2 runs (255 atoms): 2,152 to 2,354 s each on 32 vCPUs (AMD EPYC, Intel Xeon).", "single points with a core hole in VASP, in PBEsol, then r²SCAN, then LAK, 8 runs (255 atoms): 1,213 to 4,167 s each on 32 vCPUs (AMD EPYC, Intel Xeon)."]}